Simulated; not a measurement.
{"formula": "La2Pd3PtGe4", "space_group": "P-4m2", "property": "plasma frequency and Fermi velocity", "method": {"name": "r²SCAN", "program": "The DFT code and BoltzTraP2 26.3.1", "known_error": "In our tests on 28 metals, its plasma frequencies missed the measured ones by 13% in the median and were mostly too high, most of all in the magnets Fe and FeSn, at 1.7 and 2.6 times the measured."}, "notes": ["BoltzTraP2 interpolated the bands from 660 irreducible k-points. The sums over the Fermi surface are at 300 K, without spin–orbit coupling. The plasma frequency is Drude's, unscreened. All electrons are taken to have one mean free path λ, which isn't calculated. Correlations that make electrons heavier are left out."], "structure": {"cell": {"a": 4.4, "c": 10.056}, "sites": [["La", "2g", 0, 0.5, 0.2539], ["Pd", "1a", 0, 0, 0], ["Pd", "2g", 0, 0.5, 0.6246], ["Pt", "1b", 0.5, 0.5, 0], ["Ge", "1c", 0.5, 0.5, 0.5], ["Ge", "1d", 0, 0, 0.5], ["Ge", "2g", 0, 0.5, 0.8728]], "relaxed_in": "r²SCAN", "starting_structure": "a calculated one from the Alexandria database"}, "values": {"plasma_frequency_eV": 4.45, "rms_fermi_velocity_1e5_m_per_s": 5.13, "resistivity_times_mean_free_path_1e-16_ohm_m2": 13.6, "lowest_plasma_frequency_eV": 2.75, "highest_plasma_frequency_eV": 5.09, "resistivity_times_mean_free_path_along_best_axis_1e-16_ohm_m2": 10.5, "resistivity_times_mean_free_path_along_worst_axis_1e-16_ohm_m2": 32.9}, "ground_state": {"method": "r²SCAN", "program": "dft", "energy_above_hull_meV_per_atom": 27, "magnetic_order": "none"}, "notes_on_the_results": {"notes": ["The plasma frequency is 5.09 eV in the ab plane and 2.75 along c, with a root mean square of 4.45. On their own k-mesh, these sums have 0.56 states per eV and atom at the Fermi level.", "The resistivity times λ is 10.5 × 10⁻¹⁶ Ω m² in the ab plane and 32.9 along c, with a harmonic mean of 13.6."]}, "run_times": {"this_property": ["r²SCAN single point with band energies (10 atoms, 256 k-points, bands at 50 k-points): 33 s on 4 vCPUs (AMD EPYC).", "r²SCAN single point with band energies, 6 runs (10 atoms, 256 k-points): from 15 s (bands at 115 k-points) to 41 s (bands at 660 k-points) on 16 vCPUs (AMD EPYC), summing to 3.1 min.", "BoltzTraP2, band interpolation and Boltzmann transport, 4 runs (10 atoms, 7 bands): from 3 s (50 irreducible k-points) to 8 s (660 irreducible k-points) on 4 vCPUs (AMD EPYC), summing to 22 s.", "Together these used 54 vCPU-minutes."]}}